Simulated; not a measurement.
{"formula": "AlVO4", "space_group": "C2/m", "property": "surface energy and band edges", "of": {"face": "(0 0 1)", "termination": "2 O, with Al at 0.19 Å beneath it as cut"}, "method": {"name": "r²SCAN on a slab, with HSE06 for the band edges that are marked so", "program": "dft", "known_error": "In our tests on ten faces, ionisation energies were on average 0.4 eV off in HSE06 and 0.8 in r²SCAN, and up to 1.1 and 1.7 too low (MgO), and seven faces' affinities 0.3 and 0.4 eV off on average, and up to 0.9 and 1.2; the surface energy is untested."}, "notes": ["The band edges are the crystal's own, and leave out the face's states in the gap.", "The cut breaks 9.5 Al–O (2.00 Å) and 9.5 V–O (2.38 Å) bonds per nm², for the two new faces together.", "The slab is bare and stoichiometric. A learned potential (PET-OMat) chose its cut and starting positions, from which r²SCAN relaxed it, with its middle held. A reconstruction may have been missed.", "The remaining notes are on the crystal's structure and ground state.", "In our tests on thirteen oxides of pentavalent V, the gap in r²SCAN was from 13% narrower than the measured one to 30% wider, and more often wider."], "caution": "The crystal's structure or ground state is in some doubt; see the notes after the results.", "values": {"surface_energy_J_per_m2": 0.6, "ionisation_energy_eV": 7.57, "electron_affinity_eV": 4.85, "ionisation_energy_hse06_eV": 8.32, "electron_affinity_hse06_eV": 4.44, "gap_at_face_eV": 2.56, "filled_surface_states_above_valence_top_eV": 0.16, "tensile_surface_stress_averaged_over_directions_N_per_m": 4.3, "outer_atoms_move_out_from_slab_middle_A": {"O": {"least": -0.01, "greatest": 0.1}}}, "structure": {"cell": {"a": 11.665, "b": 3.601, "c": 6.372, "beta": 107.87}, "sites": [["Al", "4i", 0.2053, 0, 0.3179], ["V", "4i", 0.1012, 0, 0.7386], ["O", "4i", 0.0515, 0, 0.3465], ["O", "4i", 0.1405, 0, 0.0088], ["O", "4i", 0.2616, 0, 0.6476], ["O", "4i", 0.3667, 0, 0.3027]], "relaxed_in": "r²SCAN", "starting_structure": "a calculated one from the Alexandria database", "slab": {"atoms": 36, "thickness_A": 18.2, "surface_cell": {"a": 3.6, "b": 6.1, "gamma": 107.2}}}, "ground_state": {"method": "r²SCAN", "program": "dft", "energy_above_hull_meV_per_atom": 11, "magnetic_order": "none"}, "notes_on_the_results": {"notes": ["The remaining notes are on the crystal's structure and ground state.", "The crystal lies 11 meV per atom above another structure of this formula, one from the Materials Project in space group P-1."]}, "run_times": {"this_property": ["The learned potential PET-OMat, first guess at the structure, which DFT may not use (12 atoms): 7 s on 4 vCPUs (AMD EPYC).", "The learned potential PET-OMat, screening and relaxations of candidate slabs, 3 runs (at most 128 atoms): from 53 s (1 face) to 6.0 min (14 faces) on 16 vCPUs (AMD EPYC), summing to 7.8 min.", "r²SCAN relaxation in a fixed cell, 6 runs (cell with vacuum): from 9 s (24 atoms, 15 k-points, 5 steps) to 36 s (108 atoms, 6 k-points, 8 steps) on 16 vCPUs, summing to 1.9 min.", "r²SCAN single point, 7 runs: from 8 s (12 atoms, 144 k-points) to 23 s (24 atoms, 24 k-points, cell with vacuum) on 4 vCPUs (AMD EPYC), summing to 90 s.", "r²SCAN single point, 5 runs (cell with vacuum): from 12 s (36 atoms, 36 k-points) to 29 s (108 atoms, 8 k-points) on 16 vCPUs (AMD EPYC), summing to 84 s.", "r²SCAN single point with band energies, 3 runs (cell with vacuum): from 21 s (36 atoms, 24 k-points, bands at 26 k-points) to 57 s (108 atoms, 8 k-points, bands at 17 k-points) on 16 vCPUs (AMD EPYC), summing to 1.7 min.", "r²SCAN single point with band energies, 2 runs (12 atoms, bands at 1 k-point): 8 s (80 k-points) and 8 s (72 k-points) on 4 vCPUs (AMD EPYC).", "HSE06 single point with band energies (12 atoms, 80 k-points, bands at 8 k-points): 16 s on 16 vCPUs (AMD EPYC).", "HSE06 single point, 3 runs (cell with vacuum): from 19 s (24 atoms, 8 k-points) to 71 s (72 atoms, 4 k-points) on 16 vCPUs (AMD EPYC), summing to 1.8 min.", "Together these used 4.1 vCPU-hours.", "These runs were for 3 cuts of its faces together."]}}